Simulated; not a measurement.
{"material": "amorphous SiO₂/largely crystalline HfO₂ with an oxide layer of 50% Po and 50% Ta", "family": "dipole layers between amorphous silica and largely crystalline hafnia", "design": {"dopant": "Po", "codopant": "Ta", "share": 50}, "added_cations_1e14_per_cm2": {"Po": 3.63, "Ta": 3.63}, "method": "Learned potentials made this structure. NEP89 quenched the two films, and PET-MAD relaxed them, and then, with every mass set to 25 u, melted the middle of the stack at 5000 K, held it at 3200 K for 4.5 ps, cooled it to 1400 K in 9 ps and then to 100 K, and relaxed it. r²SCAN at 500 eV (PAW, Γ point, dipole correction) then relaxed it for up to 12 steps, towards 0.12 eV/Å. Atoms tagged 0 stayed where the potentials put them, and those tagged 2 moved as one body. The undoped stacks' and crystalline oxides' values were calculated beforehand in the DFT code, with the same PAW files. A threshold shift is the vacuum step of a blank, which is the same stack with a layer of HfO₂, less this stack's.", "check_against_measurements": "This method missed its check: for six elements, differences between mean shifts were 0.32 V off, where 0.25 was allowed and predicting no change gives 0.44. That supports a large change's direction, and not its size. The other quantities are unchecked. No measured shift was compared for Po.", "limits": "There is no silicon channel, gate metal or fixed charge, and the layer was put at the interface by hand. The potentials have no explicit long-range electrostatics. PET-MAD's energies favour large dipoles more than r²SCAN's do, so it probably exaggerates differences between layers. The slab's free faces can set its gap. The melt's height is fixed by an assumed volume for each oxide, which the added thickness mostly repeats.", "note": "This is one small glass. Its step scatters from glass to glass by 0.6 to 1.2 V, depending on the layer, so only the mean of many is a prediction. A state's shares are as the DFT code divides it among the atoms, and another division would give other shares.", "zero_of_the_shifts": "The blank only adds HfO₂ to HfO₂, which should shift nothing, yet its vacuum step lies 0.26 ± 0.05 V from that of the stack with no layer, for an unknown cause. So the zero of these shifts is unsure by about that much, and those from the blank were mostly more negative than the measured ones.", "threshold_shift_of_all_cells_V": {"mean": -0.796, "standard_error": 0.076, "cells": 125, "mean_from_the_stack_with_no_layer": -0.512}, "r2SCAN": {"vacuum_step_hafnia_less_silica_eV": -1.304, "slab_gap_eV": 3.433, "highest_filled_state_shares": {"O": 0.93, "Si": 0.0, "Hf": 0.01, "Ta": 0.03, "Po": 0.03}, "lowest_empty_state_shares": {"O": 0.44, "Si": 0.01, "Hf": 0.06, "Ta": 0.02, "Po": 0.47}, "threshold_shift_V": -0.336, "largest_force_left_eV_per_angstrom": 0.048, "dopants": {"Po": {"effective_coordination_number": 3.51, "oxygen_bond_angstrom": 2.064, "share_of_its_oxygens_on_Si": 0.36, "share_of_its_oxygens_on_Hf": 0.43}, "Ta": {"effective_coordination_number": 5.83, "oxygen_bond_angstrom": 1.988, "share_of_its_oxygens_on_Si": 0.0, "share_of_its_oxygens_on_Hf": 0.79}}, "Si_O_Si_bridges": 44, "oxygens_on_one_Si": 8, "O_O_bonds": 0}, "HSE06_on_that_structure": {"vacuum_step_hafnia_less_silica_eV": -1.429, "slab_gap_eV": 4.453}, "structure_from_the_learned_potentials": {"cell_angstrom": [10.5, 10.5, 30.0], "elements": "O O Si O Si O Si O O O O Si O Si O O Si O O O O O O Si O O O O Si O O O Si Si Si O O Si O O Si O Si O O Si Si O O Si O Si Si O Si Si O O O O O O O O O O O Si O O Si Si O O Hf Hf O O O Hf Hf O O O O Hf Hf O Hf O Hf Hf O O O O O O O Hf Hf O O O O O O O O O Hf Hf O O O Hf Hf O O Hf O Hf O O O O Hf O Hf Hf O Hf Hf O O O O O Hf O Hf O O O O Ta Po O O O Ta O Po O Ta O O O Ta O O O O O O Po Po O O O", "tags": "00001100111011010101000000110000100001011011001110101111010001100100101011122122111212212221211121221111211112211212122221222111222112221212122111111111111111111111111111", "positions_angstrom": [[2.664, 7.051, 7.602], [5.564, 3.476, 8.073], [6.219, 0.589, 7.103], [2.446, 10.055, 9.013], [3.83, 2.863, 11.953], [7.572, 10.164, 10.419], [6.163, 3.412, 6.573], [1.375, 8.033, 5.569], [7.767, 2.773, 18.515], [6.72, 6.703, 10.238], [10.065, 7.628, 12.256], [8.824, 4.387, 7.391], [4.949, 6.602, 12.401], [6.558, 2.17, 12.258], [7.292, 1.156, 8.215], [2.27, 6.106, 13.598], [5.41, 6.345, 6.079], [4.113, 7.119, 9.941], [6.736, 7.254, 5.77], [0.269, 10.343, 10.221], [0.376, 8.959, 7.821], [8.032, 5.595, 8.071], [9.531, 3.603, 8.631], [0.558, 3.048, 8.653], [3.46, 4.846, 8.652], [6.916, 9.828, 6.369], [9.752, 1.178, 18.655], [6.59, 2.125, 10.622], [0.179, 8.973, 6.222], [4.008, 6.889, 5.385], [3.392, 2.081, 8.674], [5.607, 4.732, 5.756], [1.531, 4.947, 12.75], [7.649, 8.38, 6.561], [3.836, 6.4, 8.529], [9.908, 4.815, 6.25], [5.872, 1.86, 6.106], [8.87, 7.772, 13.317], [5.21, 6.528, 7.678], [1.135, 7.916, 10.097], [0.032, 1.347, 10.74], [7.77, 8.082, 8.171], [5.362, 7.274, 10.981], [0.934, 5.591, 11.347], [9.162, 8.438, 5.923], [3.307, 0.58, 8.051], [7.938, 6.793, 9.15], [0.611, 7.191, 17.255], [0.265, 4.269, 13.549], [0.934, 4.253, 6.145], [2.641, 3.778, 12.521], [4.21, 3.451, 8.937], [7.623, 1.169, 9.799], [6.478, 0.584, 12.643], [1.05, 9.301, 9.265], [6.858, 9.739, 11.805], [0.987, 2.714, 5.523], [4.312, 3.456, 10.541], [1.383, 4.032, 7.674], [1.86, 5.415, 5.512], [4.829, 0.07, 7.799], [0.958, 2.598, 10.159], [9.058, 1.726, 10.233], [2.594, 0.757, 6.596], [7.766, 3.491, 6.591], [7.836, 8.941, 12.824], [0.278, 0.039, 5.716], [2.464, 6.873, 5.982], [5.611, 8.842, 11.337], [0.528, 1.597, 7.905], [0.13, 6.94, 10.909], [1.073, 1.298, 6.375], [4.71, 6.954, 21.002], [3.068, 3.436, 17.132], [8.642, 5.229, 20.53], [2.354, 8.706, 24.194], [0.883, 8.709, 22.8], [7.567, 5.227, 16.051], [8.854, 8.717, 22.593], [2.356, 1.704, 24.193], [5.843, 10.232, 19.072], [10.477, 0.719, 15.115], [7.451, 6.955, 20.828], [1.208, 10.457, 24.615], [5.81, 10.462, 17.101], [2.355, 5.202, 24.191], [10.271, 3.455, 23.078], [2.926, 8.946, 12.514], [7.608, 5.208, 24.178], [3.653, 6.955, 24.564], [5.018, 6.956, 23.088], [8.685, 4.263, 17.419], [3.651, 10.455, 24.569], [4.725, 5.212, 19.093], [7.473, 0.172, 20.282], [4.707, 10.364, 20.898], [8.854, 1.706, 22.596], [1.853, 5.369, 18.901], [0.886, 5.205, 22.795], [5.015, 10.456, 23.091], [5.985, 6.914, 19.42], [0.165, 1.357, 12.351], [2.176, 10.45, 20.723], [10.045, 6.858, 20.923], [3.6, 8.71, 22.608], [4.997, 1.72, 19.122], [2.212, 8.595, 15.042], [2.368, 3.411, 20.29], [2.152, 6.957, 20.686], [6.13, 8.708, 22.795], [5.019, 3.455, 23.088], [3.284, 5.228, 20.508], [9.915, 3.493, 20.866], [6.132, 1.704, 22.801], [7.812, 2.999, 12.863], [10.273, 6.957, 23.077], [3.426, 1.644, 20.471], [8.905, 6.96, 24.546], [6.462, 10.454, 24.613], [7.607, 8.708, 24.18], [8.858, 5.208, 22.593], [3.288, 8.679, 20.514], [1.208, 3.456, 24.615], [8.903, 10.459, 24.556], [3.604, 1.703, 22.607], [9.958, 8.709, 19.189], [8.722, 1.896, 20.358], [3.432, 1.284, 12.01], [7.609, 1.705, 24.184], [10.27, 10.459, 23.081], [3.652, 3.452, 24.564], [3.626, 7.518, 13.828], [5.985, 3.54, 19.405], [6.132, 5.208, 22.794], [6.463, 3.46, 24.609], [1.21, 6.954, 24.609], [0.155, 3.71, 17.445], [8.902, 3.458, 24.549], [8.484, 8.804, 20.468], [3.604, 5.202, 22.608], [0.491, 8.643, 15.98], [0.886, 1.708, 22.799], [6.464, 6.958, 24.608], [4.695, 9.566, 14.319], [0.579, 10.221, 17.259], [9.375, 0.877, 16.633], [6.462, 5.424, 14.353], [5.235, 2.95, 12.829], [4.626, 8.539, 18.997], [1.841, 8.714, 19.013], [0.752, 10.377, 19.265], [10.024, 0.085, 20.898], [9.681, 2.489, 13.825], [8.906, 2.708, 16.108], [0.677, 6.947, 19.167], [4.706, 3.454, 21.018], [1.933, 1.47, 18.849], [9.506, 8.17, 14.727], [1.765, 3.429, 18.295], [9.66, 5.651, 18.792], [5.216, 6.846, 15.062], [9.338, 6.706, 9.955], [8.558, 9.667, 16.839], [7.74, 0.854, 15.189], [7.2, 5.243, 18.881], [6.809, 9.643, 15.575], [3.003, 0.039, 13.693], [7.97, 6.412, 13.412], [7.354, 3.474, 20.865], [7.11, 8.559, 18.949]]}, "structure_after_r2SCAN": {"cell_angstrom": [10.5, 10.5, 30.0], "elements": "O O Si O Si O Si O O O O Si O Si O O Si O O O O O O Si O O O O Si O O O Si Si Si O O Si O O Si O Si O O Si Si O O Si O Si Si O Si Si O O O O O O O O O O O Si O O Si Si O O Hf Hf O O O Hf Hf O O O O Hf Hf O Hf O Hf Hf O O O O O O O Hf Hf O O O O O O O O O Hf Hf O O O Hf Hf O O Hf O Hf O O O O Hf O Hf Hf O Hf Hf O O O O O Hf O Hf O O O O Ta Po O O O Ta O Po O Ta O O O Ta O O O O O O Po Po O O O", "tags": "00001100111011010101000000110000100001011011001110101111010001100100101011122122111212212221211121221111211112211212122221222111222112221212122111111111111111111111111111", "positions_angstrom": [[2.664, 7.051, 7.602], [5.564, 3.476, 8.073], [6.219, 0.589, 7.103], [2.446, 10.055, 9.013], [3.832, 2.875, 11.938], [7.563, 10.174, 10.399], [6.163, 3.412, 6.573], [1.375, 8.033, 5.569], [7.518, 2.88, 18.44], [6.718, 6.724, 10.24], [10.061, 7.623, 12.233], [8.824, 4.387, 7.391], [4.946, 6.64, 12.394], [6.551, 2.167, 12.257], [7.292, 1.156, 8.215], [2.273, 6.118, 13.579], [5.41, 6.345, 6.079], [4.101, 7.122, 9.937], [6.736, 7.254, 5.77], [0.274, 10.357, 10.232], [0.376, 8.959, 7.821], [8.032, 5.595, 8.071], [9.531, 3.603, 8.631], [0.558, 3.048, 8.653], [3.46, 4.846, 8.652], [6.916, 9.828, 6.369], [9.482, 1.255, 18.547], [6.596, 2.134, 10.621], [0.179, 8.973, 6.222], [4.008, 6.889, 5.385], [3.392, 2.081, 8.674], [5.607, 4.732, 5.756], [1.535, 4.968, 12.717], [7.649, 8.38, 6.561], [3.836, 6.4, 8.529], [9.908, 4.815, 6.25], [5.872, 1.86, 6.106], [8.832, 7.768, 13.254], [5.21, 6.528, 7.678], [1.133, 7.929, 10.086], [0.03, 1.362, 10.751], [7.77, 8.082, 8.171], [5.351, 7.298, 10.963], [0.962, 5.608, 11.308], [9.162, 8.438, 5.923], [3.307, 0.58, 8.051], [7.934, 6.793, 9.147], [0.4, 7.294, 17.202], [0.275, 4.307, 13.504], [0.934, 4.253, 6.145], [2.653, 3.802, 12.504], [4.21, 3.451, 8.937], [7.624, 1.18, 9.793], [6.44, 0.581, 12.623], [1.044, 9.315, 9.261], [6.832, 9.75, 11.773], [0.987, 2.714, 5.523], [4.337, 3.471, 10.537], [1.383, 4.032, 7.674], [1.86, 5.415, 5.512], [4.829, 0.07, 7.799], [0.958, 2.604, 10.16], [9.057, 1.734, 10.233], [2.594, 0.757, 6.596], [7.766, 3.491, 6.591], [7.809, 8.943, 12.776], [0.278, 0.039, 5.716], [2.464, 6.873, 5.982], [5.575, 8.87, 11.308], [0.528, 1.597, 7.905], [0.133, 6.945, 10.883], [1.073, 1.298, 6.375], [4.404, 7.076, 20.907], [2.884, 3.572, 17.141], [8.346, 5.325, 20.436], [2.028, 8.827, 24.109], [0.557, 8.83, 22.715], [7.438, 5.262, 15.9], [8.528, 8.838, 22.508], [2.03, 1.825, 24.108], [5.581, 10.345, 19.021], [10.314, 0.762, 15.036], [7.148, 7.051, 20.744], [0.882, 10.578, 24.529], [5.662, 10.551, 17.042], [2.029, 5.323, 24.106], [9.945, 3.576, 22.993], [2.884, 8.928, 12.424], [7.282, 5.328, 24.093], [3.327, 7.076, 24.478], [4.692, 7.077, 23.003], [8.472, 4.325, 17.326], [3.326, 10.576, 24.484], [4.463, 5.333, 19.015], [7.199, 0.278, 20.212], [4.411, 10.483, 20.816], [8.528, 1.827, 22.511], [1.611, 5.49, 18.822], [0.56, 5.326, 22.71], [4.69, 10.577, 23.005], [5.716, 7.026, 19.336], [0.14, 1.402, 12.36], [1.891, 10.569, 20.658], [9.722, 7.0, 20.834], [3.274, 8.831, 22.522], [4.733, 1.82, 19.035], [2.104, 8.647, 14.994], [2.062, 3.531, 20.219], [1.84, 7.072, 20.62], [5.804, 8.828, 22.709], [4.693, 3.576, 23.002], [3.007, 5.343, 20.42], [9.616, 3.598, 20.768], [5.806, 1.825, 22.716], [7.816, 2.961, 12.876], [9.947, 7.077, 22.991], [3.142, 1.771, 20.383], [8.579, 7.08, 24.461], [6.136, 10.575, 24.527], [7.281, 8.828, 24.094], [8.532, 5.329, 22.508], [3.015, 8.789, 20.433], [0.882, 3.577, 24.529], [8.577, 10.58, 24.471], [3.278, 1.824, 22.522], [9.707, 8.818, 19.105], [8.432, 2.003, 20.264], [3.433, 1.301, 11.986], [7.284, 1.826, 24.098], [9.944, 10.58, 22.996], [3.326, 3.573, 24.478], [3.558, 7.562, 13.84], [5.703, 3.652, 19.303], [5.806, 5.328, 22.708], [6.137, 3.581, 24.524], [0.884, 7.074, 24.524], [-0.04, 3.861, 17.268], [8.577, 3.579, 24.464], [8.224, 8.89, 20.38], [3.278, 5.323, 22.522], [0.36, 8.728, 15.93], [0.56, 1.828, 22.713], [6.138, 7.079, 24.522], [4.59, 9.64, 14.297], [0.404, 10.325, 17.192], [9.176, 0.898, 16.546], [6.366, 5.488, 14.205], [5.233, 2.962, 12.825], [4.366, 8.662, 18.918], [1.591, 8.827, 18.946], [0.499, 10.481, 19.207], [9.737, 0.197, 20.807], [9.672, 2.558, 13.829], [8.73, 2.732, 16.021], [0.409, 7.054, 19.115], [4.407, 3.571, 20.914], [1.661, 1.592, 18.782], [9.428, 8.164, 14.675], [1.514, 3.556, 18.215], [9.424, 5.715, 18.728], [5.17, 6.891, 15.013], [9.338, 6.701, 9.943], [8.438, 9.637, 16.736], [7.543, 0.871, 15.179], [6.942, 5.348, 18.766], [6.642, 9.656, 15.575], [2.904, 0.019, 13.572], [7.919, 6.414, 13.315], [7.051, 3.583, 20.773], [6.86, 8.667, 18.862]]}, "run_times": ["melt and quench of 2 cells with the learned potential PET-MAD, 64 runs (170 atoms): 2,126 to 9,686 s each on 4 vCPUs (AMD EPYC, Intel Xeon).", "r²SCAN relaxation, 126 runs (170 atoms): 477 to 2,727 s each on 16 vCPUs (AMD EPYC, Intel Xeon).", "HSE06 single point, 4 runs (170 atoms): 732 to 1,342 s each on 16 vCPUs (AMD EPYC, Intel Xeon)."]}